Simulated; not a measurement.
{"formula": "BaPbBe2F8", "space_group": "C2/m", "property": "spin–orbit splittings at the band edges", "method": {"name": "r²SCAN with spin–orbit coupling", "program": "dft", "known_error": "In our tests on 11 semiconductors with no atom heavier than tellurium, r²SCAN's split-off energies were typically 5% under the measured ones (in Carrier and Wei, arXiv:cond-mat/0403409), while its gaps are usually too narrow, and its spin splittings have had only one test against measurement (Sakano et al., arXiv:1205.3005)."}, "notes": ["The bands, and so the gap, were made self-consistent with spin–orbit coupling, with no atom moved.", "The crystal has an inversion, which with time reversal keeps every level twofold, so no band's spins are split.", "Coordinates of k are in the reciprocal axes of the conventional cell.", "The remaining notes are on the crystal's structure and ground state.", "Without spin–orbit coupling, the gap in r²SCAN of a halide of Tl or Pb is typically about 10% too narrow.", "With spin–orbit coupling a gap in r²SCAN is usually too narrow, so it needn't be nearer the real one than the gap without."], "values": {"r²SCAN_gap_without_the_coupling_eV": 6.1, "r²SCAN_gap_with_the_coupling_eV": 5.47, "valence_top_at": "zone-boundary point k = (0.5, 0.5, −0.5)", "conduction_bottom_at": "zone-boundary point k = (0.5, 0.5, −0.5)", "valence_spin_splitting_meV": 0, "valence_spin_splitting_coefficient_α_eV_Å": 0, "conduction_spin_splitting_meV": 0, "conduction_spin_splitting_coefficient_α_eV_Å": 0}, "structure": {"cell": {"a": 7.753, "b": 5.324, "c": 8.622, "beta": 91.98}, "sites": [["Ba", "2a", 0, 0, 0], ["Pb", "2c", 0, 0, 0.5], ["Be", "4i", 0.4152, 0, 0.7416], ["F", "4i", 0.3095, 0, 0.5862], ["F", "4i", 0.3239, 0, 0.9007], ["F", "8j", 0.0281, 0.2605, 0.7418]], "relaxed_in": "r²SCAN", "starting_structure": "a calculated one from the Alexandria database"}, "ground_state": {"method": "r²SCAN", "program": "dft", "energy_above_hull_meV_per_atom": 59, "magnetic_order": "none"}, "notes_on_the_results": {"notes": ["Without the coupling, the conduction edge at the zone-boundary point k = (0.5, 0.5, −0.5) has three levels within 1.97 eV. With it, the second pair of levels there lies 1.61 eV higher than the first, and the third 2.56 eV higher. The closest fit to one threefold level has a split-off energy of 1.52 eV. That doesn't count as a value, since levels so far apart may be unrelated, and fit by chance.", "Without the coupling, the valence edge isn't a threefold level that lies clear of the other bands, so it gets no split-off energy."]}, "run_times": {"this_property": ["r²SCAN+SOC single point with band energies (12 atoms, 50 k-points, with a search for the band edges over many further k-points): 12 s on 16 vCPUs (Intel Xeon)."]}}